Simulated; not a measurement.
{"capacitor": "A film of wurtzite Al₀.₆₇Sc₀.₃₃N (0001), 8 cation planes thick, at the polar bulk's lattice, between Ti-ended TiN(111) electrodes, with 1/3 N added for each outermost cation at the top face", "model": "It's a periodic stack at 0 K, which starts as one domain with abrupt, coherent interfaces, though the search may move their outermost anions. One slab of the electrode joins the film's top to the next image's bottom, which shorts the capacitor. The cell's area is 27.6 Å², each plane has 3 of the film's cations, and the electrodes are strained onto it. The alloy is one ordered arrangement, with the same composition in every layer, and its rarer cations in zigzag chains of neighbours across the film, so its gap can differ from a random alloy's. Unless a change is named, the film starts stoichiometric, in whole bilayers. Polarisation is counted from the flat, layered form's, so it points to the metal-polar face.", "method": "Plane-wave PAW DFT in VASP 6.6.1 at 520 eV, with 6 irreducible k-points, Gaussian smearing of 0.15 eV and no spin. For each face the learned potential PET-MAD proposed structures, from a basin-hopping search of the registry and the outermost atoms' places, at one orientation of the electrode. Where it found several low ones, they were ranked by three DFT steps each, in a film of 6 cation planes whose middle was held as in the bulk. The whole stack's atoms and its third cell vector were then relaxed in r²SCAN+rVV10, with PET-MAD proposing the steps. Every other method is a single point on that structure. A barrier is the distance from the Fermi level to the film's band edge, extrapolated to its outermost cations along the straight line of the electrostatic potential at its middle's atoms, whose slope is the field. In a polar (001) fluorite that line is fitted with a tail from each face, which falls to 31% a plane, so its field is the one that the middle would have without the faces' distortions. r²SCAN+rVV10's edges are those of a crystal that repeats the film's middle, on a Γ-centred mesh and without spin–orbit coupling. Each other method's edges are those, moved by its difference from r²SCAN+rVV10 in the bulk. r²SCAN+rVV10, PBEsol, LDA and RPBE, whose gaps are too small, are each self-consistent in the whole stack, as is TASK, whose gap is wider. The values with HSE06's edges keep r²SCAN+rVV10's potential and Fermi level in the stack. The polarisation is the Berry phase of the crystal that repeats the middle, and the displacement field adds the electrons' response to the film's field, by PBEsol's optical permittivity. A layer's offset is null where it lacks a fifth or more of the bulk's anions. A contact is a pair within 1.2 times the sum of its covalent radii, and isn't a bond where anions lie between two metals.", "known_errors": "These ideal interfaces miss our marks against measured ones, which are rough, oxidised and full of defects. Our 52 barriers with HSE06's edges are a mean of 0.6 eV (28%) off, counting three that we couldn't calculate as wholly wrong, and their changes between electrodes 0.47 eV (94%), with 71% of signs right. In GaN the Fermi level always came out too near the valence band, by up to 1.2 eV. In our own tests, HSE06 in the whole stack differed from its edges alone by a mean of 0.15 eV, and by up to 0.7 (25%). An electrode twice as thick moved two stacks' barriers by up to 0.07 eV (3%), and Quantum ESPRESSO matched VASP's PBEsol barriers to a mean of 0.01 eV (under 1%). The barriers' changes on switching also miss our mark. Eight are a mean of 0.7 eV (130%) from measured ones, which is worse than guessing no change. SrRuO₃'s screening length on BaTiO₃ is 2.1 and 3.4 times two measured ones. An electrode twice as thick moved two stacks' changes by 0.05 eV (14 and 10%). The four built-in voltages that we checked against measurements were a mean of 1.3 V (about 190%) off, and two had the wrong sign. These energies have no measured values to be checked against. Faces of nearly the same energy can have very different barriers, and the search can miss a lower one. Between HfO₂, Hf₀.₅Zr₀.₅O₂ and ZrO₂ on one electrode, beyond the usual shift between those films, 30% of the barriers differed by over 0.25 eV (14% of their mean), and the worst by 2.5 eV, which can reverse the change on switching. So such a difference may come from the face that was found, and not from the film or electrode.", "numerical_checks": {"polarised_upwards": "The relaxation took 5 DFT points, and left a largest force of 0.017 eV/Å. A single point with spin ended with moments of up to 0.26 µB, on Ti, and an energy 0.022 eV a cell lower. A finer k-mesh moves PBEsol's barriers by up to 0.009 eV (0.3% of its gap), and the voltage across the film from 0.857 to 0.866 V (by 1%). Spin moves r²SCAN+rVV10's barriers by up to 0.022 eV (0.7% of its gap), and the voltage across the film from 0.983 to 0.956 V (by 3%).", "polarised_downwards": "The relaxation took 5 DFT points, and left a largest force of 0.029 eV/Å. A single point with spin ended with no moment over 0.05 µB. A finer k-mesh moves PBEsol's barriers by up to 0.005 eV (0.2% of its gap), and the voltage across the film from -1.988 to -1.996 V (by 0%)."}, "doubts": ["The electrode is strained by up to 5.6%.", "Some of these results are doubtful; see the notes after them."], "the_film's_bulk": {"lattice": "stress-free", "atoms_in_its_cell": 12, "that_cell's_r²SCAN+rVV10_edges_A": [5.636, 5.657, 4.96], "angles_deg": [90.0, 90.0, 119.9], "gaps_eV": {"r²SCAN+rVV10": 3.28, "PBEsol": 2.8, "LDA": 2.75, "RPBE": 2.94, "TASK": 3.93, "HSE06": 4.2}, "the_polar_phase's_r²SCAN+rVV10_polarisation_across_the_film_uC_per_cm2": 106.3, "its_PBEsol_optical_permittivity": 5.7}, "the_electrodes": {"crystal": "rock-salt TiN", "face": "Ti-ended TiN(111)", "r²SCAN+rVV10_bulk_a_b_c_A": [4.222, 4.222, 4.222], "principal_strains_to_fit_the_film_percent": [-5.1, -5.6], "atomic_planes": 7, "atoms_in_its_first_plane": {"Ti": 4}}, "on_switching": {"about": "Each polarity has its own lowest interfaces, so these include any change in their bonding or registry, which a real electrode may not follow. The effective screening length is ε₀ times the barrier's change over the displacement field's, and is negative where that bonding outweighs the imperfect screening.", "the_bottom_electrode": {"electron_barrier_with_the_polarisation_pointing_away_less_towards_it_eV": {"r²SCAN+rVV10": -1.15, "PBEsol": -1.08, "LDA": -1.05, "RPBE": -1.1, "TASK": -1.22, "the_methods_agree_in_sign": "yes", "PBEsol_on_a_finer_k-mesh": -1.09, "r²SCAN+rVV10_with_spin": -1.14}, "r²SCAN+rVV10_effective_screening_length_A": -0.043}, "the_top_electrode": {"electron_barrier_with_the_polarisation_pointing_away_less_towards_it_eV": {"r²SCAN+rVV10": -2.02, "PBEsol": -1.77, "LDA": -1.73, "RPBE": -1.84, "TASK": -2.24, "the_methods_agree_in_sign": "yes", "PBEsol_on_a_finer_k-mesh": -1.77, "r²SCAN+rVV10_with_spin": -2.0}, "r²SCAN+rVV10_effective_screening_length_A": -0.075}, "built-in_voltage_as_the_top's_electron_barrier_less_the_bottom's_interpolated_to_no_displacement_field_V": {"r²SCAN+rVV10": -0.54, "PBEsol": -0.51, "LDA": -0.51, "RPBE": -0.52, "TASK": -0.58, "the_methods_agree_in_sign": "yes"}, "mean_of_the_two_electron_barriers_upwards_less_downwards_eV": {"r²SCAN+rVV10": 0.44, "PBEsol": 0.34, "LDA": 0.34, "RPBE": 0.37, "TASK": 0.51, "the_methods_agree_in_sign": "yes"}, "energy_polarised_upwards_less_downwards_J_per_m2": {"r²SCAN+rVV10": -0.67, "PBEsol": -0.59, "LDA": -0.56, "RPBE": -0.77, "the_methods_agree_in_sign": "yes", "PBEsol_on_a_finer_k-mesh": -0.59, "r²SCAN+rVV10_with_spin": -0.69}, "r²SCAN+rVV10_voltage_on_the_top_electrode_that_would_make_both_equally_stable_to_first_order_V": 0.28}, "what_the_change_does": {"about": "These are against the same capacitor with no change. The changed face was searched afresh, so they include any change in its reconstruction or registry, which can outweigh a small change's own effect. The N comes from N₂ at 0 K, with no zero-point energy or correction of the molecule's binding.", "without_the_change": "It stays polar, with 106% of the bulk's polarisation across its middle.", "polarised_upwards": {"outcome": "It stays polar, with 105% of the bulk's polarisation across its middle.", "shift_of_the_top's_electron_barrier_eV": {"the_methods_agree_in_sign": "yes"}, "energy_of_the_change_eV_for_each_atom_added": {"r²SCAN+rVV10": -2.47, "PBEsol": -2.08, "LDA": -2.44, "RPBE": -1.67, "the_methods_agree_in_sign": "yes", "PBEsol_on_a_finer_k-mesh": -2.07, "r²SCAN+rVV10_with_spin": -2.49}}, "polarised_downwards": {"outcome": "It stays polar, with 110% of the bulk's polarisation across its middle.", "shift_of_the_top's_electron_barrier_eV": {"r²SCAN+rVV10": -1.12, "PBEsol": -0.98, "LDA": -0.97, "RPBE": -1.02, "TASK": -1.24, "the_methods_agree_in_sign": "yes"}, "energy_of_the_change_eV_for_each_atom_added": {"r²SCAN+rVV10": -1.3, "PBEsol": -1.06, "LDA": -1.48, "RPBE": -0.35, "the_methods_agree_in_sign": "yes", "PBEsol_on_a_finer_k-mesh": -1.06}}}, "polarised_upwards": {"outcome": "It stays polar, with 105% of the bulk's polarisation across its middle.", "between_the_outermost_cation_planes_A": 17.46, "barriers_at_the_bottom_and_top_eV": {"HSE06's edges on r²SCAN+rVV10's line-up": {"for_electrons": [1.0, 1.98], "for_holes": [3.28, 2.3]}, "r²SCAN+rVV10": {"for_electrons": [0.66, 1.64], "for_holes": [2.7, 1.72]}, "PBEsol": {"for_electrons": [0.49, 1.35], "for_holes": [2.39, 1.53]}, "LDA": {"for_electrons": [0.46, 1.29], "for_holes": [2.37, 1.54]}, "RPBE": {"for_electrons": [0.57, 1.47], "for_holes": [2.45, 1.56]}, "TASK": {"for_electrons": [0.91, 1.99], "for_holes": [3.1, 2.02]}, "PBEsol_on_a_finer_k-mesh": {"for_electrons": [0.48, 1.35], "for_holes": [2.4, 1.53]}, "r²SCAN+rVV10_with_spin": {"for_electrons": [0.67, 1.62], "for_holes": [2.7, 1.74]}}, "upward_field_in_the_film_MV_per_cm": {"r²SCAN+rVV10": 5.6, "PBEsol": 4.9, "LDA": 4.7, "RPBE": 5.1, "TASK": 6.2}, "r²SCAN+rVV10_in_the_middle": {"upward_polarisation_of_its_structure_at_no_field_uC_per_cm2": 111.3, "upward_displacement_field_uC_per_cm2": 114.2, "strain_across_the_film_percent": 0.8}, "r²SCAN+rVV10_cation_planes_from_the_bottom": {"height_A": [0.0, 2.47, 4.95, 7.46, 9.96, 12.45, 14.93, 17.46], "cations'_offset_above_their_layer's_anions_A": [0.63, 0.52, 0.53, 0.54, 0.54, 0.53, 0.52, 0.57], "that_offset_in_the_bulk_A": [0.5, 0.5, 0.5, 0.5, 0.5, 0.5, 0.5, 0.5], "states_at_the_Fermi_level_per_eV_and_cation": [0.061, 0.007, 0.00079, 0.00011, 0.00014, 0.00085, 0.0066, 0.073], "cations'_mean_Bader_charge_e": [2.14, 2.23, 2.23, 2.23, 2.22, 2.22, 2.23, 2.03]}, "r²SCAN+rVV10_interfaces": {"bottom": {"outermost_cations_to_the_electrode's_first_plane_A": 2.46, "that_plane's_buckling_A": 0.08, "outermost_non-metals'_heights_beyond_those_cations_A": {"N": [0.2, 0.83, 0.86]}, "contacts_from_the_film_to_the_electrode": [{"pair": "N–Ti", "per_nm2": 25.3, "shortest_and_mean_A": [2.22, 2.3]}, {"pair": "Al–Ti", "per_nm2": 14.5, "shortest_and_mean_A": [2.63, 2.87]}, {"pair": "Sc–Ti", "per_nm2": 14.5, "shortest_and_mean_A": [2.69, 3.17]}], "Bader_charge_of_the_electrode's_nearer_half_e_per_nm2": 5.89, "outermost_non-metals'_mean_Bader_charges_e": {"N": -2.18}, "search": "Of 192 structures relaxed on PET-MAD, no other was distinct and low enough to try in DFT."}, "top": {"outermost_cations_to_the_electrode's_first_plane_A": 2.95, "that_plane's_buckling_A": 0.28, "outermost_non-metals'_heights_beyond_those_cations_A": {"N": [-0.58, -0.58, -0.54, 1.78]}, "contacts_from_the_film_to_the_electrode": [{"pair": "N–Ti", "per_nm2": 10.9, "shortest_and_mean_A": [1.95, 1.97]}, {"pair": "Sc–Ti", "per_nm2": 3.6, "shortest_and_mean_A": [3.08, 3.08]}, {"pair": "Al–Ti", "per_nm2": 14.5, "shortest_and_mean_A": [3.29, 3.31]}], "Bader_charge_of_the_electrode's_nearer_half_e_per_nm2": 3.46, "outermost_non-metals'_mean_Bader_charges_e": {"N": -2.12}, "search": "PET-MAD relaxed 192 structures, and DFT tried 4. In J/m² over the chosen one they had 0.24, 0.00, 0.09, 0.36 in r²SCAN+rVV10, roughly, and -0.06, 0.00, 0.09, 0.10 on PET-MAD."}}, "r²SCAN+rVV10_structure": {"formula": "N37Sc8Al16Ti16", "cell_A": [[5.636, 0.0, 0.0], [-2.818, 4.905, 0.0], [-1.254, -2.408, 30.361]], "atoms_x_y_z_A": "Ti 1.74 3.26 -4.91; Ti -1.07 3.27 -4.91; Ti 3.15 0.80 -4.91; Ti 0.34 0.81 -4.89; N 4.55 1.63 -3.69; N 3.15 4.11 -3.67; N 1.76 1.62 -3.65; N 0.32 4.07 -3.65; Ti 4.55 0.00 -2.49; Ti 0.32 2.42 -2.48; Ti 3.17 2.52 -2.47; Ti -1.07 4.90 -2.41; N 1.71 3.11 -0.86; N 4.54 1.78 -0.83; N -0.84 4.90 -0.20; Al 2.79 1.66 -0.01; Al -0.04 3.23 0.00; Sc 2.73 4.90 0.01; N 0.14 3.07 1.84; N 2.96 1.84 1.84; N 5.49 0.00 2.16; Sc 1.98 0.00 2.34; Al -0.93 1.69 2.53; Al 1.89 3.21 2.53; N -1.01 1.80 4.39; N 1.80 3.11 4.39; N 2.07 0.00 4.50; Sc 5.61 0.00 4.86; Al 0.03 3.24 5.00; Al 2.85 1.67 5.00; N 0.10 3.14 6.87; N 2.92 1.77 6.87; N 5.52 0.00 7.02; Sc 1.95 0.00 7.43; Al -0.93 1.67 7.47; Al 1.89 3.23 7.47; N -1.01 1.77 9.35; N 1.81 3.13 9.35; N 2.03 0.00 9.57; Sc 5.58 0.00 9.93; Al 0.03 3.21 9.98; Al 2.85 1.69 9.98; N 0.11 3.11 11.85; N 2.94 1.79 11.85; N 5.50 0.00 12.08; Sc -0.84 4.90 12.37; Al 1.88 3.21 12.49; Al -0.94 1.69 12.50; N 1.80 3.10 14.35; N -1.02 1.80 14.38; N -0.75 4.90 14.48; Sc 2.79 4.89 14.82; Al 0.03 3.24 14.98; Al 2.83 1.66 14.99; N 0.09 3.15 16.87; N 2.88 1.75 16.88; N 2.69 4.89 16.92; Al -0.93 1.64 17.37; Al 1.89 3.26 17.48; Sc -0.92 4.90 17.52; N -0.93 1.68 19.24; Ti 4.73 0.03 20.32; Ti 3.31 2.47 20.35; Ti 0.49 2.48 20.35; Ti 1.91 0.03 20.60; N 1.90 3.31 21.61; N -0.92 3.29 21.64; N 0.48 0.86 21.64; N 3.33 0.86 21.64; Ti -0.92 1.67 22.86; Ti -2.34 4.11 22.89; Ti 0.51 4.12 22.90; Ti 1.90 1.69 22.90; N 3.31 2.49 24.16; N 4.72 0.04 24.17; N 1.90 0.04 24.17; N 0.49 2.49 24.18"}}, "polarised_downwards": {"outcome": "It stays polar, with 110% of the bulk's polarisation across its middle.", "between_the_outermost_cation_planes_A": 17.6, "barriers_at_the_bottom_and_top_eV": {"HSE06's edges on r²SCAN+rVV10's line-up": {"for_electrons": [2.15, -0.04], "for_holes": [2.22, 4.41]}, "r²SCAN+rVV10": {"for_electrons": [1.81, -0.37], "for_holes": [1.65, 3.83]}, "PBEsol": {"for_electrons": [1.57, -0.42], "for_holes": [1.4, 3.39]}, "LDA": {"for_electrons": [1.52, -0.44], "for_holes": [1.41, 3.36]}, "RPBE": {"for_electrons": [1.67, -0.37], "for_holes": [1.44, 3.49]}, "TASK": {"for_electrons": [2.13, -0.25], "for_holes": [1.98, 4.35]}, "PBEsol_on_a_finer_k-mesh": {"for_electrons": [1.57, -0.43], "for_holes": [1.4, 3.4]}}, "upward_field_in_the_film_MV_per_cm": {"r²SCAN+rVV10": -12.4, "PBEsol": -11.3, "LDA": -11.1, "RPBE": -11.6, "TASK": -13.5}, "r²SCAN+rVV10_in_the_middle": {"upward_polarisation_of_its_structure_at_no_field_uC_per_cm2": -116.9, "upward_displacement_field_uC_per_cm2": -123.2, "strain_across_the_film_percent": 1.3}, "r²SCAN+rVV10_cation_planes_from_the_bottom": {"height_A": [0.0, 2.53, 5.03, 7.54, 10.05, 12.56, 15.05, 17.6], "cations'_offset_above_their_layer's_anions_A": [-0.59, -0.55, -0.56, -0.57, -0.57, -0.55, -0.58, -0.91], "that_offset_in_the_bulk_A": [-0.5, -0.5, -0.5, -0.5, -0.5, -0.5, -0.5, -0.5], "states_at_the_Fermi_level_per_eV_and_cation": [0.026, 0.0079, 0.0013, 0.00023, 0.00021, 0.0015, 0.0067, 0.027], "cations'_mean_Bader_charge_e": [1.72, 2.22, 2.22, 2.22, 2.23, 2.23, 2.21, 2.14]}, "r²SCAN+rVV10_interfaces": {"bottom": {"outermost_cations_to_the_electrode's_first_plane_A": 2.62, "that_plane's_buckling_A": 0.2, "outermost_non-metals'_heights_beyond_those_cations_A": {"N": [-0.61, -0.61, -0.55]}, "contacts_from_the_film_to_the_electrode": [{"pair": "Sc–Ti", "per_nm2": 25.3, "shortest_and_mean_A": [2.77, 3.69]}, {"pair": "Al–Ti", "per_nm2": 21.7, "shortest_and_mean_A": [3.02, 3.04]}], "Bader_charge_of_the_electrode's_nearer_half_e_per_nm2": -0.13, "outermost_non-metals'_mean_Bader_charges_e": {"N": -2.23}, "search": "PET-MAD relaxed 192 structures, and DFT tried 4. In J/m² over the chosen one they had 0.00, 0.58, 0.59, 0.72 in r²SCAN+rVV10, roughly, and 0.00, 0.15, 0.19, 0.21 on PET-MAD."}, "top": {"outermost_cations_to_the_electrode's_first_plane_A": 2.48, "that_plane's_buckling_A": 0.04, "outermost_non-metals'_heights_beyond_those_cations_A": {"N": [0.81, 0.92, 1.02, 1.32]}, "contacts_from_the_film_to_the_electrode": [{"pair": "N–Ti", "per_nm2": 43.4, "shortest_and_mean_A": [1.91, 2.2]}, {"pair": "Al–Ti", "per_nm2": 14.5, "shortest_and_mean_A": [2.52, 2.79]}, {"pair": "Sc–Ti", "per_nm2": 14.5, "shortest_and_mean_A": [2.94, 3.26]}], "this_face_has_reacted": "The electrode took 1 of the film's N in each cell, against 3 of its cations in a plane.", "Bader_charge_of_the_electrode's_nearer_half_e_per_nm2": 11.06, "outermost_non-metals'_mean_Bader_charges_e": {"N": -1.94}, "search": "PET-MAD relaxed 192 structures, and DFT tried 4. In J/m² over the chosen one they had 0.00, 0.21, 0.15, 0.15 in r²SCAN+rVV10, roughly, and 0.00, 0.16, 0.19, 0.24 on PET-MAD."}}, "r²SCAN+rVV10_structure": {"formula": "N37Sc8Al16Ti16", "cell_A": [[5.636, 0.0, 0.0], [-2.818, 4.905, 0.0], [1.614, 1.459, 30.187]], "atoms_x_y_z_A": "N 2.33 2.46 -6.35; N 3.74 0.01 -6.35; N 0.92 0.01 -6.35; N -0.49 2.46 -6.35; Ti 2.32 0.83 -5.06; Ti 5.16 0.83 -5.06; Ti 3.74 3.28 -5.05; Ti 0.92 3.27 -5.05; N -0.51 4.10 -3.81; N 3.75 1.66 -3.81; N 2.34 4.09 -3.81; N 0.92 1.64 -3.80; Ti 3.73 0.01 -2.75; Ti 2.33 2.44 -2.59; Ti -0.47 2.48 -2.58; Ti 0.89 0.01 -2.55; Al -1.86 3.25 -0.01; Al 0.95 1.65 -0.01; Sc 0.92 4.90 0.03; N -2.62 4.90 0.55; N 2.74 1.80 0.61; N -0.08 3.10 0.61; Al 2.80 1.68 2.49; Al -0.02 3.22 2.49; Sc -2.75 4.90 2.61; N 0.77 4.90 2.95; N -1.78 3.10 3.15; N 1.04 1.80 3.15; Al 3.77 3.21 5.01; Al 0.95 1.69 5.01; Sc 0.85 4.90 5.06; N -2.68 4.90 5.44; N 2.72 1.77 5.66; N -0.10 3.12 5.67; Al 2.80 1.67 7.53; Al -0.02 3.21 7.53; Sc -2.76 4.90 7.55; N 0.80 4.90 7.99; N 3.83 3.13 8.16; N 1.01 1.76 8.17; Al 3.76 3.23 10.03; Al 0.94 1.66 10.04; Sc 0.89 4.90 10.09; N -2.68 4.90 10.54; N -0.09 3.12 10.65; N 2.73 1.77 10.66; Al -0.03 3.22 12.51; Al 2.80 1.67 12.52; Sc -2.76 4.89 12.67; N 0.76 4.89 13.01; N 1.03 1.81 13.16; N 3.86 3.08 13.19; Al 0.92 1.70 14.99; Al 3.74 3.20 15.04; Sc 0.85 4.87 15.11; N -2.70 4.90 15.34; N 2.69 1.76 15.74; N -0.14 3.09 15.80; Sc 0.60 0.35 17.48; Al 2.78 1.71 17.60; Al -0.14 3.18 17.71; N -0.31 4.86 18.40; N 1.18 2.20 18.51; N 4.07 2.37 18.62; N 2.44 4.68 18.92; Ti -0.28 1.46 20.06; Ti 1.13 3.92 20.07; Ti -1.70 3.92 20.07; Ti 2.55 1.47 20.10; N -0.28 4.75 21.31; N 1.14 2.28 21.32; N 3.94 2.29 21.32; N 2.53 4.73 21.37; Ti -0.28 3.11 22.53; Ti 1.13 0.65 22.55; Ti 2.54 3.10 22.56; Ti 3.94 0.65 22.56"}}, "notes_on_the_results": {"doubts": ["With the film polarised downwards, the top face reacted in the search and isn't abrupt, as the electrode took 1 of the film's N in each cell, against 3 of its cations in a plane.", "With the film polarised downwards, in r²SCAN+rVV10 a band edge at a face is past the Fermi level, so carriers have spilled into the film. "]}, "run_times": ["r²SCAN+rVV10 relaxation of the film's bulk crystal in VASP (12 atoms): 1,844 s on 32 vCPUs (AMD EPYC).", "r²SCAN+rVV10, PBEsol, LDA, RPBE, TASK band edges of the film's bulk crystal in VASP (12 atoms): 82 s on 32 vCPUs (Intel Xeon).", "HSE06 band edges of the film's bulk crystal in VASP (12 atoms): 927 s on 32 vCPUs (AMD EPYC).", "r²SCAN+rVV10 Berry phases and PBEsol optical permittivity of the film's bulk crystal in VASP (12 atoms): 672 s on 32 vCPUs (AMD EPYC).", "r²SCAN+rVV10 relaxation of an electrode's bulk crystal in VASP (8 atoms): 752 s on 16 vCPUs (AMD EPYC).", "r²SCAN+rVV10 relaxation and single points of a molecule in VASP (2 atoms): 178 s on 16 vCPUs (AMD EPYC).", "search for an interface's structure with the learned potential PET-MAD, 4 runs (52 to 53 atoms): 140 to 273 s each on 32 vCPUs (Intel Xeon).", "first relaxation of a capacitor with the learned potential PET-MAD, 15 runs (64 to 77 atoms): 12 to 17 s each on 8 vCPUs (AMD EPYC, Intel Xeon).", "r²SCAN+rVV10 relaxation of a capacitor in VASP, with steps from PET-MAD, 15 runs (64 to 77 atoms): 697 to 2,178 s each on 32 vCPUs (AMD EPYC, Intel Xeon).", "r²SCAN+rVV10 single point of a capacitor in VASP, with Bader charges by critic2, 3 runs (76 to 77 atoms): 453 to 509 s each on 32 vCPUs (AMD EPYC).", "PBEsol, LDA, RPBE single points of a capacitor in VASP, 3 runs (76 to 77 atoms): 489 to 621 s each on 32 vCPUs (AMD EPYC, Intel Xeon).", "PBEsol single point of a capacitor in VASP, 3 runs (76 to 77 atoms): 373 to 556 s each on 32 vCPUs (AMD EPYC).", "r²SCAN+rVV10 single point of a capacitor with spin in VASP, 3 runs (76 to 77 atoms): 1,182 to 1,386 s each on 32 vCPUs (AMD EPYC, Intel Xeon).", "TASK single point of a capacitor in VASP, 3 runs (76 to 77 atoms): 473 to 703 s each on 32 vCPUs (AMD EPYC, Intel Xeon).", "r²SCAN+rVV10 band edges and Berry phase of a crystal that repeats the film's middle in VASP, 3 runs (12 atoms): 102 to 105 s each on 32 vCPUs (AMD EPYC)."]}